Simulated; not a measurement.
{"formula": "MgSiAs2", "space_group": "I-42d", "property": "point defect", "of": {"defect": "interstitial As"}, "method": {"name": "r²SCAN supercell at one k-point, searched from several starting structures in PBEsol, corrected for its size, and set against HSE06's band edges", "program": "VASP 6.6.1, with our DFT code for the band edges and the permittivity, and pydefect 0.10.1 for the correction", "known_error": "This sort of defect wasn't checked systematically, but donors' levels deeper than 0.1 eV were 0.4 eV from measured ones on average, and anion vacancies' 0.6 eV; formation energies were 0.5 eV off for Schottky and Frenkel pairs, nearly all in halides, and a like calculation of neutral oxygen vacancies was 0.8 eV off."}, "notes": ["Charges from +3 to −3 were calculated, in a supercell of 48 atoms whose images lie 10.8 Å apart. There, at one k-point, VASP relaxed 24 defect structures with PBEsol, and then, with r²SCAN, the best at each charge that the defect held. A relaxation stops, often at its first step in the second functional, once it is predicted to gain under 4 meV more in the first or 8 meV in the second, and that gain is counted. One that runs out of steps may have up to 50 meV left. The size correction (after Kumagai and Oba) uses a static permittivity of 10.7 to 11.0 by axis.", "The remaining notes are on the crystal's structure and ground state.", "The gap in r²SCAN is typically 20 to 30% too narrow, by our tests."], "caution": "Some of these results are doubtful; see the notes after them.", "values": {"host_band_gap_eV": 1.81, "stable_charges": [2, 1, 0, -1], "transition_levels": [{"charges": "+2/+1", "above_valence_band_eV": 0.2, "below_conduction_band_eV": 1.6}, {"charges": "+1/0", "above_valence_band_eV": 0.78, "below_conduction_band_eV": 1.03}, {"charges": "0/-1", "above_valence_band_eV": 0.97, "below_conduction_band_eV": 0.83}], "formation_energy_with_fermi_level_at_valence_band_top_eV": {"+3": 1.76, "+2": 1.6, "+1": 1.81, "0": 2.58, "-1": 3.56, "-2": 6.05}, "formation_energy_with_fermi_level_in_mid_gap_eV": 2.58, "growth_for_these_energies": {"favours_the_defect": "most", "chemical_potentials_from_elements_at_0_K_eV": {"As": -0.04}, "in_equilibrium_with": ["solid SiAs₂ from the Materials Project", "solid MgAs₄ from the Materials Project"]}, "opposite_growth": {"chemical_potentials_from_elements_at_0_K_eV": {"As": -0.27}, "in_equilibrium_with": ["elemental Si", "solid Mg₃As₂ from the Materials Project"], "adds_to_formation_energy_eV": 0.23}, "unpaired_electrons": {"+2": 1, "+1": 0, "0": 1, "-1": 0}, "capture_of_a_carrier": {"charge_before": -1, "captures": "hole", "zero_phonon_line_eV": 0.97, "relaxation_energy_eV": 0.24, "mean_phonon_energy_meV": 28, "huang_rhys_factor": 8.6, "classical_barrier_to_nonradiative_capture_eV": 0.55, "emission_peak_if_radiative_eV": 0.73, "emission_width_at_300_K_eV": 0.28}}, "structure": {"cell": {"a": 5.917, "c": 10.686}, "sites": [["Mg", "4a", 0, 0, 0], ["Si", "4b", 0, 0, 0.5], ["As", "8d", 0.2865, 0.25, 0.125]], "relaxed_in": "r²SCAN", "starting_structure": "a calculated one from the Materials Project"}, "ground_state": {"method": "r²SCAN", "program": "our DFT code", "energy_above_hull_meV_per_atom": 0, "magnetic_order": "none"}, "notes_on_the_results": {"notes": ["Aligned by the mean electrostatic potential, HSE06's valence-band top lies 0.22 eV below r²SCAN's, and its conduction-band bottom 0.07 eV above r²SCAN's, whose gap is 1.52 eV with the supercell's settings. Unless it is said below, a deep level stays put while those edges move, so its depth changes by that edge's shift.", "At a charge of −1, it has 1 Si at 2.24 Å, 1 As at 2.37 Å and 3 Mg at 2.84 to 2.95 Å, and one As atom has moved 0.9 Å away from it. At a charge of 0, with one unpaired electron and 46% of the atoms' spin on one As, it has 1 Si at 2.28 Å, 1 As at 2.34 Å and 2 Mg at 2.86 to 2.90 Å, and one As atom has moved 0.9 Å away from it. At a charge of +1, it has 3 As at 2.46 to 2.98 Å and 2 Mg at 2.52 to 2.60 Å, and one Mg atom has moved 0.9 Å away from it. At a charge of +2, with one unpaired electron and 41% of the atoms' spin on one As, it has 3 As at 2.46 to 3.00 Å and 2 Mg at 2.71 to 2.77 Å, and one Mg atom has moved 1.4 Å away from it.", "At a charge of −1 the defect can capture a hole from the valence-band top, which frees 0.97 eV. The atoms then move, by 2.7 amu^½ Å in mass-weighted distance, and give 0.24 eV to phonons, so the emission peaks at 0.73 eV. Of that relaxation, 0.04 eV is the correction for the cell's size, mostly for the ions' polarisation beyond it. The motion and its forces are only those within the cell. By the forces that set off that motion, the phonons' mean energy is 28 meV, and so the Huang–Rhys factor is 8.6. That makes the band 0.19 eV wide at half its height in the cold, and 0.28 eV at 300 K. The two states' parabolas cross 0.55 eV up, which is the classical barrier to capture without light. Any error in HSE06's gap passes into these energies. Stiff modes rule the phonons' mean energy, so the Huang–Rhys factor is a lower bound. In our tests in GaN, this method's emission peaks were 0.15 to 0.9 eV too low.", "So near the valence-band top, and at so high a charge, (+2/+1) may not lie in the gap at all, given the error of the correction for the cell's size.", "With the Fermi level at the valence-band top, the formation energy is 9.20 eV at a charge of −3. By these runs that charge is never stable, and in a larger cell the defect may not keep it.", "At a charge of +3 and −2, where it isn't stable, the last carriers may be the band's own, which only so small a cell holds near the defect. The size correction reaches 1.9 eV, so the energy at a charge of +3 is less sure. The level (+2/+1) lies inside r²SCAN's own valence band, and would leave the gap if it moved with that edge to HSE06's. The charge 0 is stable by only 0.10 eV, which is within this method's error, so it may not be stable at all. Each charge's spin was chosen in PBEsol, at a k-point that splits degenerate levels, so a higher one may be the true one. Only a few of its possible places were calculated, so a lower one may have been missed. Only the nearest neighbours are listed, so longer bonds may be left out."]}, "run_times": {"this_property": ["Our DFT code, r²SCAN single point (8 atoms, 75 k-points): 7 s on 4 vCPUs (Intel Xeon).", "Our DFT code, HSE06 single point with band energies (8 atoms, 75 k-points, bands at 3 k-points): 53 s on 16 vCPUs (Intel Xeon).", "Our DFT code, r²SCAN single point with band energies (8 atoms, 5×5×5 k-mesh, bands at 4 k-points): 11 s on 4 vCPUs (Intel Xeon).", "Our DFT code, r²SCAN DFPT Γ-point phonons, permittivity and Born charges with their ground state (8 atoms, 75 k-points, 144-point k-mesh for the field's response in a reduced basis): 3.8 min on 16 vCPUs (Intel Xeon).", "pydefect, finite-size charge corrections, 29 runs: 2 to 3 s each on 4 vCPUs, summing to 74 s.", "Its runs, timed or not, include those on the perfect crystal, and any on an element, but not those behind its hull of competing phases."]}}